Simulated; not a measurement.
{"formula": "LaIrPdSi2", "space_group": "I-4m2", "property": "orbital make-up of the electronic states", "method": {"name": "r²SCAN, with Löwdin's projections of the states", "program": "our DFT code", "known_error": "In our tests on 61 crystals, our DFT code and VASP agreed within 0.05 eV on a centre and 1 point on a share nine times in ten, but another choice of orbitals often changes a share by 10 to 60% of itself, and typically moves a centre by 0.1 eV, or by 0.3 for an early metal's d and 0.7 for a metal's p."}, "notes": ["Our DFT code projects the states on free atoms' orbitals, made orthogonal by Löwdin's method, and our own script averages over energy, so counts and shares are approximate.", "A shell's centre is the mean energy of the middle 80% of its filled states, over all its element's atoms, and its marks are the means around their 10% and 90% points. Its count includes its share of the bonds, so a formally empty shell has one too.", "Energies are from the Fermi level, and states are counted down to −12 eV, or −17 for La 5d and Si 3p. A shell may have gaps between its marks, so its centre is a mean and needn't be a level. Weight in a distant band can pull a mark far out, and the centre too.", "Densities of states are of both spins, and are converged to about 5%, except beside narrow peaks and in dips. Those at the Fermi level are averaged over about 0.1 eV, so beside a steep edge they take in its tail.", "The rest of the states lies in shells that aren't named, such as most elements' outer s, or in no orbital, as between the atoms. Most metals' empty p shells aren't projected on, so their neighbours' counts and shares take in part of that weight.", "The d shell of La is wide enough to take in part of the neighbours' states, so its weight in the filled states and at the Fermi level can be too high.", "The f shell of La is empty in the free atom, so its count is mixed in from other states, and its weight in the filled states and at the Fermi level depends much on the projection.", "These states are calculated without spin–orbit coupling, which would split Ir 5d."], "values": {"filled_shells": {"La 5d": {"electrons_per_atom": 2.3, "centre_eV": -2.93, "lower_mark_eV": -8.2, "upper_mark_eV": -0.3}, "La 4f": {"electrons_per_atom": 0.2, "centre_eV": -2.37, "lower_mark_eV": -5.9, "upper_mark_eV": -0.2}, "Ir 5d": {"electrons_per_atom": 8.1, "centre_eV": -3.34, "lower_mark_eV": -5.7, "upper_mark_eV": -1.3}, "Pd 4d": {"electrons_per_atom": 9.2, "centre_eV": -4.22, "lower_mark_eV": -6.0, "upper_mark_eV": -2.4}, "Si 3p": {"electrons_per_atom": 2.8, "centre_eV": -3.88, "lower_mark_eV": -7.0, "upper_mark_eV": -0.8}}, "states_at_the_fermi_level_per_eV_per_atom": 0.71, "mean_states_per_eV_per_atom_in_ranges_from_the_fermi_level": {"−1.5 to 0 eV": 0.51, "−0.3 to 0 eV": 0.72, "0 to 0.3 eV": 0.63, "0 to 1.5 eV": 0.45}, "shares_at_the_fermi_level_percent": {"Ir 5d": 30, "Si 3p": 23, "La 5d": 21, "Pd 4d": 16, "La 4f": 2, "the rest": 9}, "states_at_the_fermi_level_per_eV_per_atom_of_its_element": {"La 5d": 0.73, "La 4f": 0.079, "Ir 5d": 1.05, "Pd 4d": 0.58, "Si 3p": 0.4}}, "structure": {"cell": {"a": 4.19, "c": 10.201}, "sites": [["La", "2a", 0, 0, 0], ["Ir", "2c", 0, 0.5, 0.25], ["Pd", "2d", 0, 0.5, 0.75], ["Si", "4e", 0, 0, 0.3751]], "relaxed_in": "r²SCAN", "starting_structure": "a calculated one from the Open Quantum Materials Database"}, "ground_state": {"method": "r²SCAN", "program": "our DFT code", "energy_above_hull_meV_per_atom": 72, "magnetic_order": "none"}, "notes_on_the_results": {"notes": ["Within 1.5 eV of the Fermi level the density of states, per eV and atom and averaged over about 0.1 eV, is highest (0.78) at −0.15 eV. It stays above half of that from −0.72 to +0.93 eV. Within 1.5 eV of the Fermi level it is lowest (0.23) at +1.45 eV."]}, "run_times": {"this_property": ["Our DFT code, r²SCAN single point with density of states (5 atoms, 9×9×9 k-mesh, 17×17×17 k-mesh for the density of states): 57 s on 4 vCPUs (AMD EPYC)."]}}